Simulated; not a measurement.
{"formula": "Ba2Cu2AlF11", "space_group": "P3_2", "property": "relaxed structure and formation energy", "method": {"name": "r²SCAN", "program": "dft", "known_error": "On oxides and halides in our tests, it missed measured formation enthalpies by 0.07 eV per atom and volumes by 1% on average. Its competing phases and elements may have used any of our builds. Put on one zero, their energies agreed within 0.13 meV per atom in nine of ten, but about one magnetic run in fifty ended in another state."}, "notes": ["The hull is built from a list of measured and predicted phases of these elements, in the same method. Most of those were relaxed by a learned potential and then loosely by DFT, which in a few left the potential's cell as it was.", "In our tests the cohesive energies of 22 transition metals missed by 0.4 eV per atom on average, and a compound carries its elements' errors in proportion.", "A label such as Ba1 counts that element's sites, in the structure's order.", "The formation energy is relative to bcc Ba, fcc Cu, fcc Al and F₂ molecules.", "Our list of phases has no other structure of this formula, so none was compared.", "r²SCAN can choose the wrong magnetic order, or give one to a crystal that really has none."], "caution": "Some of these results are doubtful; see the notes after them.", "values": {"formation_energy_eV_per_atom": -3.27, "energy_above_hull_meV_per_atom": 0, "cohesive_energy_eV_per_atom": 4.84, "band_gap_eV": 1.82, "gap_is_direct": true, "least_direct_gap_eV": 1.82, "density_g_per_cm3": 4.89, "volume_Å3_per_atom": 13.55, "magnetic_order": "ferrimagnetic", "kind_of_order_is_decided_in_this_method": true, "net_moment_μB_per_formula_unit": 0.0, "dimensions_of_bonding": 3, "is_polar": true, "nearest_neighbours_Å": {"Al–F": 1.77, "Cu–F": 1.88, "Ba–F": 2.66}, "neighbours": {"Ba1": "10 F at 2.66 to 3.20 Å [3 more F at 3.39 to 3.49 Å]", "Ba2": "12 F at 2.68 to 3.19 Å", "Cu1": "6 F (4 at 1.88 to 1.93, 1 at 2.21 and 1 at 2.66 Å)", "Cu2": "6 F (4 at 1.88 to 1.96 and 2 at 2.33 to 2.36 Å)", "Al": "6 F at 1.77 to 1.84 Å [AlF₆ octahedron, angles 86 to 97°]", "F1": "1 Al at 1.80 Å, 1 Cu at 2.33 Å (Al–F–Cu 118°) and 2 Ba at 2.66 and 2.79 Å", "F2": "1 Al at 1.77 Å and 2 Ba at 2.68 and 2.94 Å", "F3": "1 Cu at 1.88 Å and 2 Ba at 2.72 and 2.79 Å", "F4": "2 Cu at 1.88 and 1.94 Å (123° apart) and 1 Ba at 2.84 Å", "F5": "1 Al at 1.79 Å, 1 Cu at 2.66 Å and 2 Ba at 2.68 and 3.17 Å", "F6": "1 Al at 1.80 Å, 2 Cu at 2.21 and 2.36 Å and 1 Ba at 2.81 Å", "F7": "1 Al at 1.84 Å, 1 Cu at 1.93 Å (Al–F–Cu 116°) and 1 Ba at 3.19 Å", "F8 and F11": "1 Cu at 1.89 Å and 3 Ba at 2.72 to 3.20 Å", "F9": "2 Cu at 1.93 and 1.96 Å (107° apart) and 2 Ba at 2.83 and 2.85 Å", "F10": "1 Al at 1.83 Å and 3 Ba (1 at 2.73, 1 at 2.84 and 1 at 2.95 Å)"}, "shortest_distances_of_other_pairs_Å": {"Cu–Cu": 3.13, "Cu–Al": 3.2, "Ba–Al": 3.68, "Ba–Cu": 3.7}, "lowest_mixture_of_other_formulas": [{"formula": "Ba3Cu2Al2F16", "space_group": "P2_1", "share_of_atoms": 0.539, "formation_energy_eV_per_atom": -3.514, "structure_is_from": "the Materials Project"}, {"formula": "Ba2Cu5F14", "space_group": "C2/c", "share_of_atoms": 0.328, "formation_energy_eV_per_atom": -2.527, "structure_is_from": "the Materials Project"}, {"formula": "Ba3Al2F12", "space_group": "Pnnm", "share_of_atoms": 0.133, "formation_energy_eV_per_atom": -4.107, "structure_is_from": "the Materials Project"}], "energy_above_that_mixture_meV_per_atom": -1}, "structure": {"cell": {"a": 7.307, "c": 14.062}, "sites": [["Ba", "3a", 0.0103, 0.1703, 0], ["Ba", "3a", 0.5244, 0.205, 0.8014], ["Cu", "3a", 0.103, 0.4598, 0.7465], ["Cu", "3a", 0.329, 0.3146, 0.5781], ["Al", "3a", 0.162, 0.5042, 0.2643], ["F", "3a", 0.0031, 0.248, 0.3183], ["F", "3a", 0.0382, 0.3998, 0.1533], ["F", "3a", 0.0448, 0.1754, 0.5401], ["F", "3a", 0.0726, 0.7411, 0.0428], ["F", "3a", 0.0779, 0.6247, 0.582], ["F", "3a", 0.2247, 0.5447, 0.8931], ["F", "3a", 0.262, 0.5965, 0.3854], ["F", "3a", 0.3014, 0.1128, 0.1165], ["F", "3a", 0.4233, 0.3487, 0.4456], ["F", "3a", 0.431, 0.3875, 0.9586], ["F", "3a", 0.5775, 0.188, 0.2863]], "relaxed_in": "r²SCAN", "before_relaxation": {"source": "a calculated one from the Materials Project", "space_group": "P3_2", "cell": {"a": 7.414, "c": 14.377}, "sites": [["Ba", "3a", 0.0111, 0.1718, 0], ["Ba", "3a", 0.5212, 0.2031, 0.8006], ["Cu", "3a", 0.1021, 0.4587, 0.745], ["Cu", "3a", 0.3286, 0.3132, 0.5767], ["Al", "3a", 0.1653, 0.5063, 0.262], ["F", "3a", 0.0088, 0.2517, 0.3168], ["F", "3a", 0.0421, 0.4013, 0.1521], ["F", "3a", 0.0441, 0.1718, 0.5386], ["F", "3a", 0.0718, 0.7451, 0.0404], ["F", "3a", 0.078, 0.6211, 0.5792], ["F", "3a", 0.223, 0.5436, 0.8912], ["F", "3a", 0.2657, 0.5992, 0.3821], ["F", "3a", 0.3044, 0.1166, 0.1128], ["F", "3a", 0.4245, 0.3484, 0.4453], ["F", "3a", 0.4287, 0.389, 0.9557], ["F", "3a", 0.5787, 0.1886, 0.2855]]}}, "notes_on_the_results": {"notes": ["DFT reaches this structure both by itself and after a learned potential has taken the relaxation's first steps. No distortion of lower symmetry was looked for, except any that an order of spins or orbitals brings, so the crystal may be unstable against one.", "Through its 10 F, Ba1 shares faces with 2 Ba, edges with 2 Ba, 4 Cu and 2 Al, and corners with 3 Ba, 2 Cu and 1 Al. Through its 12 F, Ba2 shares faces with 2 Ba, 1 Cu and 1 Al, edges with 4 Ba, 2 Cu and 1 Al, and corners with 1 Ba, 4 Cu and 1 Al. Through its 6 F, Cu1 shares edges with 3 Ba, 1 Cu and 1 Al, and corners with 4 Ba, 1 Cu (Cu–F–Cu 123°) and 1 Al. Through its 6 F, Cu2 shares a face with 1 Ba, edges with 3 Ba and 1 Cu, and corners with 2 Ba, 1 Cu (Cu–F–Cu 123°) and 2 Al. Through its 6 F, Al shares a face with 1 Ba, edges with 3 Ba and 1 Cu, and corners with 2 Ba and 3 Cu.", "The relaxed crystal is itself among the listed phases, one from the Materials Project, and the Materials Project or the COD lists a sample in its space group.", "Its opposed Cu moments are equal, as in an antiferromagnet, and it counts as ferrimagnetic only because no symmetry relates their sites.", "The band gap is direct, at M. Both edges of the gap belong to the spin of the positive moments.", "Without a U, the gap in r²SCAN of a compound with moments on an open d shell can be several times too narrow."]}, "run_times": {"relaxation_and_ground_state": ["The learned potential PET-MAD, first guess at the structure, which DFT may not use (48 atoms): 19 s on 4 vCPUs (AMD EPYC).", "r²SCAN single point, 26 runs: from 14 s (48 atoms, 32 k-points, light settings) to 2.4 min (48 atoms, 72 k-points, spin-polarised) on 16 vCPUs (AMD EPYC), summing to 23 min.", "r²SCAN relaxation, 2 runs (48 atoms, spin-polarised): 26 s (9 k-points, 5 steps) and 50 s (32 k-points, 6 steps) on 16 vCPUs (AMD EPYC).", "r²SCAN single point with band energies, 2 runs (48 atoms, 72 k-points, spin-polarised): 3.5 min (bands at 54 k-points) and 4.0 min (bands at 53 k-points) on 16 vCPUs (AMD EPYC).", "Together these used 8.5 vCPU-hours."]}}